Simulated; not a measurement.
{"formula": "Sc2Co3Zn", "space_group": "R-3m", "property": "orbital make-up of the electronic states", "method": {"name": "r²SCAN, with Löwdin's projections of the states", "program": "our DFT code", "known_error": "In our tests on 61 crystals, our DFT code and VASP agreed within 0.05 eV on a centre and 1 point on a share nine times in ten, but another choice of orbitals often changes a share by 10 to 60% of itself, and typically moves a centre by 0.1 eV, or by 0.3 for an early metal's d and 0.7 for a metal's p."}, "notes": ["Our DFT code projects the states on free atoms' orbitals, made orthogonal by Löwdin's method, and our own script averages over energy, so counts and shares are approximate.", "A shell's centre is the mean energy of the middle 80% of its filled states, over all its element's atoms, and its marks are the means around their 10% and 90% points. Its count includes its share of the bonds, so a formally empty shell has one too.", "In our tests against measurement (in arXiv:1505.05245 and arXiv:2007.11150), r²SCAN put the d states of Zn and Cd 1.6 to 3.2 eV too high.", "Energies are from the Fermi level, and states are counted down to −12 eV, or −17 for Sc 3d and Zn 3d. A shell may have gaps between its marks, so its centre is a mean and needn't be a level. Weight in a distant band can pull a mark far out, and the centre too.", "Densities of states are of both spins, and are converged to about 5%, except beside narrow peaks and in dips. Those at the Fermi level are averaged over about 0.1 eV, so beside a steep edge they take in its tail.", "The rest of the states lies in shells that aren't named, such as most elements' outer s, or in no orbital, as between the atoms. Most metals' empty p shells aren't projected on, so their neighbours' counts and shares take in part of that weight.", "The d shell of Sc is wide enough to take in part of the neighbours' states, so its weight in the filled states and at the Fermi level can be too high.", "The remaining notes are on the crystal's structure and ground state.", "r²SCAN puts the magnetic metals Cr, Fe and Co too low in energy beside many of their compounds, so one that has been made can seem unstable, most of all where that element is among its competing phases.", "r²SCAN can give a metal moments that are too large, or that the real one lacks, and can choose the wrong order."], "values": {"filled_shells": {"Sc 3d": {"electrons_per_atom": 2.0, "centre_eV": -2.04, "lower_mark_eV": -4.8, "upper_mark_eV": -0.3}, "Co 3d": {"electrons_per_atom": 7.8, "centre_eV": -2.59, "lower_mark_eV": -4.1, "upper_mark_eV": -1.2}, "Zn 3d": {"electrons_per_atom": 9.9, "centre_eV": -7.53, "lower_mark_eV": -7.7, "upper_mark_eV": -7.4}}, "states_at_the_fermi_level_per_eV_per_atom": 0.61, "mean_states_per_eV_per_atom_in_ranges_from_the_fermi_level": {"−1.5 to 0 eV": 0.74, "−0.3 to 0 eV": 0.58, "0 to 0.3 eV": 0.71, "0 to 1.5 eV": 1.2}, "shares_at_the_fermi_level_percent": {"Sc 3d": 39, "Co 3d": 37, "the rest": 24}, "states_at_the_fermi_level_per_eV_per_atom_of_its_element": {"Sc 3d": 0.71, "Co 3d": 0.45, "Zn 3d": 0.016}}, "structure": {"cell": {"a": 4.892, "c": 12.585}, "sites": [["Sc", "6c", 0, 0, 0.3825], ["Co", "9d", 0.5, 0, 0.5], ["Zn", "3a", 0, 0, 0]], "relaxed_in": "r²SCAN", "starting_structure": "a calculated one from the Alexandria database"}, "ground_state": {"method": "r²SCAN", "program": "our DFT code", "energy_above_hull_meV_per_atom": 9, "magnetic_order": "ferromagnetic"}, "notes_on_the_results": {"notes": ["Within 1.5 eV of the Fermi level the density of states, per eV and atom and averaged over about 0.1 eV, is highest (2.12) at +1.15 eV. Within 1.5 eV of the Fermi level it is lowest (0.45) at −0.50 eV."]}, "run_times": {"this_property": ["Our DFT code, r²SCAN single point with density of states (6 atoms, 9×9×9 k-mesh, 16×16×16 k-mesh for the density of states, spin-polarised): 38 s on 16 vCPUs (Intel Xeon)."]}}